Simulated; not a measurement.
{"property": "adsorption energy", "adsorbate": "MoCl5", "adsorbate_name": "molybdenum pentachloride", "adsorbate_formula": "Cl5Mo", "surface": "Co(0001), with a full layer of H in fcc hollows", "series": ["Adsorption of compounds of Mo on Co(0001), with a full layer of H in fcc hollows, changing the ligands"], "definition": "The energy of the slab with one adsorbate, less those of the relaxed clean slab and the free adsorbate, so that a negative one means binding. It has no zero-point, thermal or spin–orbit term.", "method": "Plane-wave PAW DFT, with a dipole correction and Gaussian smearing of 0.2 eV, extrapolated to none. r²SCAN+rVV10 relaxed the slabs at a cutoff of 570 eV with a shifted 2×2 mesh, and their energies are single points with a shifted 3×3 mesh. rev-vdW-DF2 and vdW-DF2 each relaxed the lowest structure and its references again, with no search of its own (so a looser form may be lower in it) and with the slab scaled to its own lattice, at 510 eV (570 for vdW-DF2). The free adsorbate is in a box, at Γ with 0.01 eV of smearing. The DFT code's cutoffs are the middle of a smooth edge, and its single points have its search for lower electronic states. Its runs with the adsorbate are spin-polarised, with a free moment.", "slab": "The slab was cut from the bulk crystal, with 4 atomic layers. The lowest 2 are held at the bulk's places. Its cell has 64 Co and 16 H, and one adsorbate on one side, which is 1.19 per nm².", "search": "The learned potential PET-MAD with D3, the learned potential PET-OMat with D3 and another learned potential proposed poses from 288 starts and 96 further moves. DFT took a few steps in 10 trials, and went on to relax 4. The search was for the whole molecule, and didn't look for its reactions, whose products may lie much lower. Starts were put in contact, so a barrier may lie between the gas and a structure here.", "known_errors": "This sort of face wasn't checked against measurements. On others r²SCAN+rVV10 mostly bound small adsorbates too strongly, with mean errors of 23% for atoms, radicals and CO on bare metals, 31% for other molecules there and 41% on bare conducting compounds. Against the RPA on its own structures, on Cu, Ru, Mo and TiN, r²SCAN+rVV10 bound molecules more strongly by 0.42 eV on average (44%, in 38 cases), and atoms and radicals by 0.45 eV (12%, in 17). rev-vdW-DF2 did so by 21% and 13%. In 70 random cases, two searches that were at least as thorough as this one differed by over 0.05 eV in five (by up to 1.2 eV, or about 50%), and in a sixth only one of them found a minimum with the molecule whole. So a lower structure is missed in a few per cent or more. In 25 cases, 1.3 to 2 times the area moved the energy by 0.02 eV on average (1%), and 0.19 at most. On ten metallic faces two more held layers moved CO's and O's energies by 0.06 eV on average (2%), and by 0.13 at most.", "doubts": ["Some of these results are doubtful; see the notes after them."], "adsorption_energy_eV": {"r²SCAN+rVV10": -0.93, "rev-vdW-DF2": -0.43, "vdW-DF2": -0.29}, "agreement": "The 3 functionals agree on the sign. They span 0.64 eV, or 69% of r²SCAN+rVV10's value.", "in_r²SCAN+rVV10": {"geometry": {"about": "A bond here is a distance within 0.4 Å of the sum of two covalent radii, or 0.3 Å with H.", "binding": "1 of its Cl is bonded to 3 Co of the surface, in a hollow with an atom of the next layer beneath it. Within the slab 3 Co–H bonds formed.", "bonds_to_the_surface": {"adsorbate Cl (which had bonds to 1 Mo) to surface Co (which had 3 H among its neighbours)": {"ang": [2.45, 2.48, 2.49], "bond_index_ICOBI": [0.18, 0.16, 0.14]}}, "height_of_its_lowest_Cl_over_the_outermost_Co_ang": 2.12, "its_most_changed_bonds_free_and_adsorbed_ang": {"Mo–Cl": [[2.235, 2.75], [2.306, 2.242], [2.307, 2.264], [2.222, 2.261]]}, "largest_move_in_the_slab_but_for_H_ang": {"Co": 0.11}, "shortest_distance_to_its_periodic_images_ang": 6.21}, "parts_of_the_energy_eV": {"straining_the_slab": 0.89, "straining_the_adsorbate": 0.79, "between_its_periodic_images_without_the_slab": 0.0, "joining_the_two_in_those_shapes": -2.61}, "rVV10's_term_within_the_whole_eV": -0.52, "bader_charges_e": {"net_on_the_adsorbate's_atoms": -0.61, "at_its_closest_bonds_before_and_after": {"adsorbate Cl (which had bonds to 1 Mo)": [-0.39, -0.57], "surface Co (which had 3 H among its neighbours)": [0.28, 0.37]}}, "dipole_of_the_free_adsorbate_debye": 0.6, "work_function_clean_and_covered_eV": [4.83, 5.99], "d_band_centre_of_the_clean_site_from_the_fermi_level_eV": {"Co": -2.04}, "moments_muB": {"free_adsorbate": 1.0, "clean_slab": 113.7, "slab_with_the_adsorbate": 114.88, "of_which_on_the_adsorbate_by_hirshfeld": 2.09, "sum_of_the_slab's_atoms'_sizes_clean_and_covered": [113.7, 112.8]}, "vibrations": {"about": "Harmonic and unscaled. The slab is fixed but for atoms bonded to the adsorbate (unless 6.5 or more times as heavy as their partner), so some modes are partly the slab's. The zero-point change is with all of it fixed. The adsorbed list has only modes with over 12% of their kinetic energy on the adsorbate. Modes against the surface are rough, and those under 100 cm⁻¹ aren't listed.", "free_per_cm": [442, 415, 394, 383, 321, 184, 177, 175, 147, 123], "adsorbed_per_cm": [428, 410, 397, 360, 217, 176, 169, 154, 147, 134, 130, 122, 101], "change_of_zero_point_energy_on_adsorption_eV": 0.0}, "other_relaxed_structures": [{"binding": "No atom of it is within bonding distance of the surface, and it has no ordinary hydrogen bond.", "energy_from_the_same_zero_eV": -0.83}], "structure": {"about": "In Å, from the slab's nearest atom, with z along the outward normal.", "cell_ang": [[9.853, 0.0, 0.0], [-4.927, 8.533, 0.0], [0.0, 0.0, 28.0]], "adsorbate": ["Mo -0.44 -0.08 4.29", "Cl 0.00 1.40 2.01", "Cl 0.11 1.87 5.26", "Cl -2.52 -0.29 3.41", "Cl 1.22 -1.38 3.49", "Cl -0.84 -1.27 6.16"], "nearest_atoms_of_the_slab": ["Co 0.00 0.00 0.00", "Co -1.24 2.13 -0.01", "Co 1.25 2.13 -0.01", "H -1.25 -0.78 0.77", "H 1.28 -0.74 0.75", "H -1.24 3.61 0.78", "H -2.53 1.42 0.77", "H 1.25 3.60 0.78", "H 2.53 1.40 0.77", "H -3.72 -0.74 0.80", "H 0.01 1.41 -1.03", "H -0.01 -2.86 0.80", "H 2.48 -2.85 0.80", "Co -2.49 -0.03 -0.15", "Co 0.00 4.31 -0.15", "Co 2.52 -0.03 -0.15", "H -2.46 -2.84 0.80", "H 3.72 -0.73 0.87", "Co 1.23 -2.16 -0.14"]}}, "as_the_other_functionals_relaxed_it": {"rev-vdW-DF2": {"lattice_longer_by_percent": 0.4, "bond_from_its_Cl_to_Co_ang": 2.46}, "vdW-DF2": {"lattice_longer_by_percent": 3.6, "binding": "1 of its Cl is bonded to 2 Co of the surface.", "bond_from_its_Cl_to_Co_ang": 2.61}}, "orbital_levels_from_the_vacuum_eV": {"about": "An empty level within 1.2 eV of the vacuum is left out.", "r²SCAN+rVV10": {"free_adsorbate": {"highest_filled": -6.44, "lowest_empty": -5.95}}}, "notes_on_the_results": {"doubts": ["It counts as whole, but has 1 Mo–Cl bond stretched by over 18%, and so has gone part of the way to a reaction."]}, "runs_below": "They are those on the slab with its adsorbate, and any that ran out of memory. The references' had like inputs, and are left out with their warnings. The first steps were stopped after six on purpose, which the DFT code can call a failure.", "run_times": ["relaxations with a learned potential, and not DFT (86 atoms): 19 s on one shared H100.", "search for poses with the learned potential PET-MAD-S 1.6.0 and D3 (86 atoms): 826 s on 16 vCPUs (AMD EPYC).", "search for poses with the learned potential PET-OMat-S 1.0.0 and D3 (86 atoms): 604 s on 16 vCPUs (AMD EPYC).", "r²SCAN+rVV10 first steps from several poses in the DFT code, 3 runs (86 atoms): 1,802 to 6,543 s each on 8 vCPUs (Intel Xeon).", "r²SCAN+rVV10 relaxation, 4 runs (86 atoms): 317 to 2,878 s each on 8 vCPUs (AMD EPYC, Intel Xeon).", "run in the DFT code that needed more memory: 1,054 s on 8 vCPUs (Intel Xeon).", "r²SCAN+rVV10 forces at displaced structures, for vibrations, in the DFT code (86 atoms): 4,041 s on 16 vCPUs (AMD EPYC).", "r²SCAN+rVV10 single point, 3 runs (86 atoms): 1,037 to 2,143 s each on 16 vCPUs (Intel Xeon).", "rev-vdW-DF2 relaxation (86 atoms): 433 s on 8 vCPUs (AMD EPYC).", "rev-vdW-DF2 single point (86 atoms): 226 s on 16 vCPUs (AMD EPYC).", "vdW-DF2 relaxation (86 atoms): 420 s on 8 vCPUs (AMD EPYC).", "vdW-DF2 single point (86 atoms): 283 s on 16 vCPUs (AMD EPYC)."]}